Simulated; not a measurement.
{"formula": "Zr2NiP2", "space_group": "P6_3/mmc", "property": "optical response and colour of a metal", "method": {"name": "r²SCAN", "program": "dft", "known_error": "In our tests on 21 metals, its reflectance near 633 nm missed the measured one by 4 percentage points in the median, but by 19 to 28 in copper, TiN and AuAl₂, and in an earlier test by 38 in VN."}, "notes": ["The spectrum is that of independent particles, without local fields or spin–orbit coupling. The free electrons' damping isn't calculated, but taken as 0.1 eV. The transitions between bands are smeared by 0.1 eV, and their lifetimes, which would smooth peaks and dips, are left out.", "A reflectance is a flat surface's at normal incidence, and the colour is that of its mirror reflection in daylight. They and ε are means over polarisations. The film is free-standing and has that mean ε, and the sunlight is AM1.5G. The sphere is far smaller than the wavelength, and a value for a range is a mean over photon energy. The dip is the lowest clear local minimum from 390 to 750 nm, and its place is only rough.", "The lowest plasmon is taken as the first energy at which ε₁ rises through zero with an ε₂ under 2, or under 5 if that zero is sharp. The strongest peak of energy loss can lie far higher. Over 8 eV ε₁ often grazes zero, so the plasmon can be many eV wide, and another zero could have counted. Its energy hasn't been tested against measurement."], "values": {"unscreened_plasma_energy_of_free_electrons_eV": 2.43, "least_unscreened_plasma_energy_over_polarisations_eV": 2.31, "polarisation_of_plasmon_and_onset": "none, as they are those of the mean ε", "lowest_plasmon_eV": 19.42, "interband_onset_eV": null, "reflectance_percent": {"450 nm": 43, "550 nm": 56, "633 nm": 52, "650 nm": 51}, "permittivity_at_633_nm": {"ε1": 6.8, "ε2": 22}, "dip_in_reflectance": {"wavelength_nm": 440, "reflectance_percent": 41}, "interband_ε2": {"0.5 eV": 43, "0.75 eV": 44, "1 eV": 38, "1.25 eV": 30, "1.5 eV": 26, "2 eV": 22, "3 eV": 14, "5 eV": 9.2}, "colour_CIELAB": {"L*": 79, "a*": -7, "b*": 10, "C*": 12}, "sunlight_absorbed_by_an_opaque_piece_percent": 46, "daylight_through_a_10_nm_film_percent": 20, "width_of_hyperbolic_range_eV": 0.0, "absorption_of_a_small_sphere_in_water_um2_per_um3": {"400 to 700 nm": 14, "700 to 1350 nm": 4.6}, "mean_interband_ε2_from_800_to_2500_nm": 36}, "structure": {"cell": {"a": 3.753, "c": 13.161}, "sites": [["Zr", "4f", "1/3", "2/3", 0.6102], ["Ni", "2b", 0, 0, 0.25], ["P", "2a", 0, 0, 0], ["P", "2c", "1/3", "2/3", 0.25]], "relaxed_in": "r²SCAN", "starting_structure": "a calculated one from the Materials Project"}, "ground_state": {"method": "r²SCAN", "program": "dft", "energy_above_hull_meV_per_atom": 0, "magnetic_order": "none"}, "notes_on_the_results": {"notes": ["The free electrons' plasma energy is 2.43 eV (2.5 across c and 2.3 along c). The mean ε₁ first rises through zero at 0.31 eV, but with an ε₂ of 54 that is too damped to count as a plasmon. The lowest zero that is sharp, or has little loss, is the plasmon at 19.42 eV.", "Up to 8 eV, the mean ε₂ of the transitions between bands has local peaks of 46 at 0.6 eV and 8.7 at 7.4 eV. It is already over 1 at 0.3 eV, the lowest energy that is looked at, so no onset is given. A clear window, in which it stays under 1 just above the plasmon, is looked for only where the plasmon lies under 5 eV.", "At 633 nm, by axis, ε is 11 + 19i across c and −1.4 + 26i along c. Depending on the polarisation, it reflects 48% across c and 59% along c, a contrast of 11 points.", "Between 0.5 and 5 eV, a small sphere of it in water absorbs with its most prominent peak at 2.72 eV, where its cross-section for each volume is 23 μm² per μm³ and ε is −2.1 + 8.1i for the polarisation that absorbs most. By 5 eV that cross-section has risen further, to 43. The sphere's plasmon needs ε₁ near −3.5 and a small ε₂.", "From 1.63 eV to 2.41 eV, ε₁ is negative for one polarisation and positive for another, and that is the widest of several such stretches. But to count as hyperbolic it has to be larger in size than ε₂ in both, and no such range is 0.05 eV wide. Within that stretch it comes nearest at 2.19 eV, where ε is 6.2 + 24i across c and −6.0 + 23i along c."]}, "run_times": {"this_property": ["r²SCAN single point with independent-particle optics (10 atoms, 576 k-points, 79 empty bands): 25 min on 4 vCPUs (AMD EPYC)."]}}